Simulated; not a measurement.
{"formula": "MgRu6Ga5", "space_group": "Immm", "property": "electric field gradients and quadrupole couplings", "method": {"name": "r²SCAN", "program": "dft", "known_error": "In our tests on 74 crystals, none a known magnet or with a U, 83 quadrupole couplings lay typically 10% from the measured ones, but small ones can be far off, and in four salts with nearly degenerate d orbitals Fe's Mössbauer splittings were mostly 1.6 to 3 times too large."}, "notes": ["The gradients are for atoms at rest. Vzz is the tensor's principal value of largest size. A coupling is the size of eQVzz/h, for the isotope's tabulated quadrupole moment Q (Stone, IAEA, INDC(NDS)-0833, 2021). A site's number counts its element's sites in the structure's order.", "The gradients are those of the magnetic state, whose order, uneven filling of the orbitals or slight distortion can give a site a gradient or an asymmetry that the structure's symmetry forbids. Where it makes a site's atoms differ, the largest is given. An NQR line leaves out the hyperfine field of that order, which would split it."], "caution": "Some of these results are doubtful; see the notes after them.", "structure": {"cell": {"a": 4.264, "b": 6.05, "c": 12.788}, "sites": [["Mg", "2a", 0, 0, 0], ["Ru", "4h", 0, 0.2353, 0.5], ["Ru", "8l", 0, 0.2587, 0.1733], ["Ga", "2d", 0.5, 0, 0.5], ["Ga", "4i", 0, 0, 0.3323], ["Ga", "4j", 0.5, 0, 0.1571]], "relaxed_in": "r²SCAN", "starting_structure": "a calculated one from the Alexandria database"}, "values": {"sites": {"Mg": {"Vzz_1e21_V_per_m2": 0.25, "asymmetry": 0.84, "isotope": "25Mg", "quadrupole_coupling_size_MHz": 1.21, "highest_NQR_line_MHz": 0.329}, "Ru1": {"Vzz_1e21_V_per_m2": -2.2, "asymmetry": 0.62, "isotope": "101Ru", "quadrupole_coupling_size_MHz": 24.4, "highest_NQR_line_MHz": 6.89}, "Ru2": {"Vzz_1e21_V_per_m2": 1.05, "asymmetry": 0.1, "isotope": "101Ru", "quadrupole_coupling_size_MHz": 11.7, "highest_NQR_line_MHz": 3.51}, "Ga1": {"Vzz_1e21_V_per_m2": 3.13, "asymmetry": 0.32, "Vzz_axis": "along c", "isotope": "69Ga", "quadrupole_coupling_size_MHz": 12.9, "highest_NQR_line_MHz": 6.58}, "Ga2": {"Vzz_1e21_V_per_m2": -0.42, "asymmetry": 0.12, "Vzz_axis": "along c", "isotope": "69Ga", "quadrupole_coupling_size_MHz": 1.72, "highest_NQR_line_MHz": 0.861}, "Ga3": {"Vzz_1e21_V_per_m2": -1.71, "asymmetry": 0.34, "Vzz_axis": "along c", "isotope": "69Ga", "quadrupole_coupling_size_MHz": 7.05, "highest_NQR_line_MHz": 3.59}}}, "ground_state": {"method": "r²SCAN", "program": "dft", "energy_above_hull_meV_per_atom": 25, "magnetic_order": "ferromagnetic", "kind_of_order_is_decided_in_this_method": false}, "notes_on_the_results": {"notes": ["By Löwdin's projections, Ga1's p orbital along the axis of Vzz holds 0.71 electrons, and the two across it 0.79 each on average; Ga2's p orbital along the axis of Vzz holds 0.74 electrons, and the two across it 0.73 each on average; Ga3's p orbital along the axis of Vzz holds 0.79 electrons, and the two across it 0.76 each on average. These counts move charge from anions to cations, so they compare only between sites with like neighbours, and to about 0.03 electron. In our tests an imbalance of under 0.2 electron followed the gradient poorly.", "At Mg, Ru1 and Ru2, a coarser mesh of k-points may change the gradient by up to a quarter, or by 0.04 × 10²¹ V/m² where it is small.", "Where the asymmetry is near 1, Vzz's sign and axis say little.", "The remaining notes are on the crystal's structure and ground state.", "The magnetic order is undecided, since the lowest states are too close to rank with confidence. DFT often gives a metal weak moments that the real one lacks, so this one's may not be real.", "The ground state leaves out spin–orbit coupling, which is strong on Ru, and can change or remove the moments, and with them the order and any gap."]}, "run_times": {"this_property": ["r²SCAN single point with electric field gradients, 2 runs (12 atoms, spin-polarised): 34 s (540 k-points) and 55 s (1,125 k-points) on 16 vCPUs (AMD EPYC).", "r²SCAN single point (12 atoms, 540 k-points, spin-polarised): 38 s on 16 vCPUs (AMD EPYC).", "Together these used 34 vCPU-minutes."]}}